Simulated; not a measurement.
{"formula": "Au6Zn5Sn", "space_group": "P2/m", "property": "band gap", "method": {"name": "HSE06, without phonons or spin–orbit coupling", "program": "dft", "known_error": "In our tests HSE06 closed several narrow gaps, of up to 0.3 eV, and an optical one of 0.75 eV. A zero can also be false where the real crystal has a lower symmetry."}, "values": {"band_gap_eV": 0.0, "band_gap_with_spin_orbit_eV": null}, "structure": {"cell": {"a": 4.497, "b": 6.644, "c": 6.814, "beta": 100.89}, "sites": [["Au", "2i", 0, 0.2301, 0], ["Au", "4o", 0.2965, 0.2376, 0.6482], ["Zn", "1d", 0.5, 0, 0], ["Zn", "2m", 0.1986, 0, 0.3243], ["Zn", "2n", 0.1874, 0.5, 0.3411], ["Sn", "1e", 0.5, 0.5, 0]], "relaxed_in": "r²SCAN", "starting_structure": "a calculated one from the Alexandria database"}, "ground_state": {"method": "r²SCAN", "program": "dft", "energy_above_hull_meV_per_atom": 81, "band_gap_eV": 0.0, "band_gap_with_spin_orbit_eV": 0.0, "magnetic_order": "none"}, "notes_on_the_results": {"notes": ["HSE06 with spin–orbit coupling wasn't run, since so plain a metal would have no gap with it either."]}, "run_times": {"this_property": ["HSE06 single point with band energies (12 atoms, 72 k-points, bands at 12 k-points): 24 s on 16 vCPUs (AMD EPYC)."]}}